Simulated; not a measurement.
{"formula": "BiMg2HfO6", "space_group": "R3", "property": "effective masses", "method": {"name": "r²SCAN without spin–orbit coupling or phonons, as the bare bands' conductivity masses, averaged over each edge's carriers at 300 K", "program": "The DFT code and BoltzTraP2 26.3.1", "known_error": "We have no test on magnets or on bands as narrow as its holes', whose masses depend strongly on the functional, and whose real carriers often hop as small polarons."}, "notes": ["A carrier's mass is the harmonic mean over directions.", "The distance to the next band is the least at one k-point, among the states within 0.1 eV of the edge.", "A density-of-states mass is that of one band with both spins which would hold as many carriers.", "The moments are held in their order, which a real crystal may have lost at 300 K. Another order, even of nearly the same energy, can halve or double a heavy mass.", "Coordinates of k are in the reciprocal axes of the conventional cell.", "The remaining notes are on the crystal's structure and ground state.", "r²SCAN can choose the wrong magnetic order, or give one to a crystal that really has none."], "caution": "Some of these results are doubtful; see the notes after them.", "structure": {"cell": {"a": 5.375, "c": 14.338}, "sites": [["Bi", "3a", 0, 0, 0], ["Mg", "3a", 0, 0, 0.2128], ["Mg", "3a", 0, 0, 0.7166], ["Hf", "3a", 0, 0, 0.5047], ["O", "9b", -0.0009, 0.6914, 0.1132], ["O", "9b", 0.0615, 0.365, 0.2766]], "relaxed_in": "r²SCAN", "starting_structure": "a calculated one from the Alexandria database"}, "values": {"electron_mass_mₑ": 0.73, "electron_masses_by_direction_mₑ": {"in the ab plane": 0.66, "along c": 0.93}, "electron_density_of_states_mass_mₑ": 0.43, "effective_density_of_conduction_states_at_300_K_per_cm3": 7.1e+18, "conduction_bottom_at": "Γ", "distance_to_the_next_conduction_band_of_its_spin_eV": 4.32, "distance_to_the_conduction_bottom_of_the_other_spin_eV": 4.02, "hole_mass_mₑ": 4.9, "hole_masses_by_direction_mₑ": {"in the ab plane": 4.8, "along c": 5.3}, "hole_density_of_states_mass_mₑ": 10, "effective_density_of_valence_states_at_300_K_per_cm3": 7.9e+20, "valence_top_at": "near k = (0.13, 0.07, 1.47)", "distance_to_the_next_valence_band_of_its_spin_eV": 1.58, "distance_to_the_valence_top_of_the_other_spin_eV": 1.39}, "ground_state": {"method": "r²SCAN", "program": "dft", "energy_above_hull_meV_per_atom": 77, "magnetic_order": "ferromagnetic", "kind_of_order_is_decided_in_this_method": false}, "notes_on_the_results": {"notes": ["The gap of these bands, 0.22 eV, is well under HSE06's, 0.90, so their edges may be other states than the real ones, or have other shapes.", "The remaining notes are on the crystal's structure and ground state.", "The magnetic order is undecided, since the lowest states are too close to rank with confidence.", "The gap depends on the order: in r²SCAN and on the same k-points, another state, with opposed spins and no net moment, has a gap that is 0.28 eV wider.", "In r²SCAN, a gap as narrow as this crystal's is often half the real one, or less.", "By the formula's charges, its Bi has a partly filled s shell, so in the real crystal those ions may split into two valences, and have no moments. In our tests the lowest forms of BaBiO₃, SrBiO₃ and BiO₂ had two Bi sites and no moments."]}, "run_times": {"this_property": ["r²SCAN single point with band energies, 6 runs (10 atoms, 392 k-points, spin-polarised): from 11 s (bands at 1 k-point) to 43 s (bands at 320 k-points) on 16 vCPUs, summing to 2.4 min.", "BoltzTraP2, band interpolation and Boltzmann transport (10 atoms, 2 bands, 550 irreducible k-points): 9 s on 4 vCPUs (AMD EPYC).", "Together these used 39 vCPU-minutes."]}}